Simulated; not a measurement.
{"formula": "Ni7ZnAs2", "space_group": "I4/mmm", "property": "plasma frequency and Fermi velocity", "method": {"name": "r²SCAN", "program": "The DFT code and BoltzTraP2 26.3.1", "known_error": "In our tests on 28 metals, its plasma frequencies missed the measured ones by 13% in the median and were mostly too high, most of all in the magnets Fe and FeSn, at 1.7 and 2.6 times the measured."}, "notes": ["BoltzTraP2 interpolated the bands from 456 irreducible k-points. The sums over the Fermi surface are at 300 K, without spin–orbit coupling. The plasma frequency is Drude's, unscreened. All electrons are taken to have one mean free path λ, which isn't calculated. Correlations that make electrons heavier are left out."], "values": {"plasma_frequency_eV": 4.01, "rms_fermi_velocity_1e5_m_per_s": 4.0, "resistivity_times_mean_free_path_1e-16_ohm_m2": 13.3, "lowest_plasma_frequency_eV": 3.75, "highest_plasma_frequency_eV": 4.49, "resistivity_times_mean_free_path_along_best_axis_1e-16_ohm_m2": 10.7, "resistivity_times_mean_free_path_along_worst_axis_1e-16_ohm_m2": 15.2}, "structure": {"cell": {"a": 3.654, "c": 18.413}, "sites": [["Ni", "2a", 0, 0, 0], ["Ni", "4d", 0, 0.5, 0.25], ["Ni", "8g", 0, 0.5, 0.0925], ["Zn", "2b", 0, 0, 0.5], ["As", "4e", 0, 0, 0.1694]], "relaxed_in": "r²SCAN", "starting_structure": "a calculated one from the Alexandria database"}, "ground_state": {"method": "r²SCAN", "program": "dft", "energy_above_hull_meV_per_atom": 29, "magnetic_order": "none"}, "notes_on_the_results": {"notes": ["The plasma frequency is 3.75 eV in the ab plane and 4.49 along c, with a root mean square of 4.01. On their own k-mesh, these sums have 0.47 states per eV and atom at the Fermi level.", "The resistivity times λ is 15.2 × 10⁻¹⁶ Ω m² in the ab plane and 10.7 along c, with a harmonic mean of 13.3."]}, "run_times": {"this_property": ["r²SCAN single point with band energies (10 atoms, 512 k-points, bands at 72 k-points): 28 s on 4 vCPUs (AMD EPYC).", "r²SCAN single point with band energies, 4 runs (10 atoms, 512 k-points): from 12 s (bands at 180 k-points) to 17 s (bands at 456 k-points) on 16 vCPUs (AMD EPYC), summing to 59 s.", "BoltzTraP2, band interpolation and Boltzmann transport, 3 runs (10 atoms, 10 bands): from 4 s (72 irreducible k-points) to 6 s (180 irreducible k-points) on 4 vCPUs (AMD EPYC), summing to 15 s.", "Together these used 19 vCPU-minutes."]}}